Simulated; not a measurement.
{"material": "amorphous La₀.₇Ga₀.₃O₁.₅ on GaAs", "family": "amorphous insulators on silicon, germanium and other cubic channels", "design": {"channel": "GaAs", "host": "La", "guest": "Ga", "share": 0.3, "nitrogen": 0}, "what": "one periodic stack of amorphous La₀.₇Ga₀.₃O₁.₅ and GaAs(001), with two interfaces", "formula": "Ga63La35As40O87", "method": "A stack is periodic, with two abrupt interfaces on GaAs(001), and has no native oxide, interlayer, hydrogen or fixed charge. Both of the channel's faces end in Ga. The insulator has just enough extra anions to take the electrons of the faces' cut bonds. The insulator was melted and quenched between the faces by the learned potential PET-MAD, with every mass set to 25 u, under restraints that keep the channel whole, its back bonds free of anions, the anions apart and the film unpolarised. Then r²SCAN relaxed it for up to about eight steps at one k-point, with the channel's inner planes held, and lined up the two sides by the potentials at their atoms. The insulator's edges are medians over 6 cells of the glass alone, which PET-MAD quenched and r²SCAN relaxed. They are from PBE0 with 1/ε∞ of exact exchange, in one snapshot of PET-MAD's zero-point and 300 K vibrations. The channel's edges are HSE06's at r²SCAN's lattice, with the valence edge raised as spin–orbit coupling raises r²SCAN's. The code is our DFT code, but for the channel's lattice and spin–orbit shift and the glass's ε∞, which are VASP's.", "check_against_measurements": {"summary": "This method failed its check, against internal photoemission from one group on 12 channels and photoemission from seven groups on silicon. Between channels, a change in the insulator's conduction edge over the channel's valence edge was 0.68 eV off (root mean square), where 0.5 was allowed and predicting no change gives 0.70. A change of insulator was 0.69 eV off for electrons, against 0.64, and 0.87 for holes, against 0.92. Without silica, both were about twice as far off as predicting no change. Against internal photoemission, the conduction edges of insulators other than silica lay 0.5 eV too low on silicon, on average, and 0.5 eV too high on germanium. Barriers for holes were 0.7 eV too high on average, and Al₂O₃'s and HfO₂'s on silicon 0.9 to 2.3 eV too high. Nine of the alloy channels weren't compared, SiGe among them. The channel's gap, which the barrier for electrons subtracts, is unchecked, as are the density, the permittivity and the bonds.", "properties": {}}, "caveats": ["The potential feels no long-range field, and it sets where the ions near the interface end up, and so the interface's dipole. Melting eight pairs again in r²SCAN moved their mean barriers by up to 0.7 eV, and the standard errors leave that out.", "A stack has a gap if r²SCAN gives it over 0.3 eV at its one k-point. The others are averaged in, and the mean is unsound if they are the majority.", "By our own rule, a cell is partly crystallised if its cations' strongest Bragg peak is over half a perfect crystal's. Glassy ones have 0.15 to 0.4 of it, and some lie between.", "The hybrid's gaps of these glasses can miss those of real films by about 2 eV either way. Silica's is 9.9 eV against a measured 8.9 (Afanas'ev and Stesmans, 2000)."], "against_photoemission": "This very pair wasn't compared. In the check's AlLaO₃ on GaAs, the insulator's conduction edge over the channel's valence edge is 0.48 eV above one group's measured value, and the barrier for holes is 0.13 eV below what follows from that group's gap of the insulator. This design may miss by another amount.", "this_stack": {"electron_barrier_ev": 1.967, "hole_barrier_ev": 2.107, "r2scan_gap_at_one_k_point_ev": 1.856}, "mean_of_all_stacks": {"electron_barrier_ev": 1.787, "hole_barrier_ev": 2.287, "percent_with_a_gap": 100.0}, "partly_crystallised": false, "strongest_bragg_peak_of_the_cations": 0.243, "mean_atom_of_the_channel_faces": {"bonds_to_insulator_anions": 2.0, "bonds_to_insulator_cations": 0.0, "bonds_along_the_face": 0.0, "share_with_under_four_bonds": 0.0}, "largest_force_left_ev_angstrom": 0.067, "quench_ps": 14.1, "structure_from_learned_potential": {"lattice_angstrom": [[11.336, 0.0, 0.0], [0.0, 11.336, 0.0], [0.0, 0.0, 33.565]], "sites_fractional": [["Ga", 0.0096, 0.034, 0.4231], ["Ga", 0.2323, 0.2398, 0.4223], ["Ga", 0.0202, 0.52, 0.4273], ["Ga", 0.2274, 0.7244, 0.431], ["Ga", 0.5129, 0.0248, 0.4204], ["Ga", 0.7341, 0.2351, 0.4175], ["Ga", 0.538, 0.506, 0.4246], ["Ga", 0.7387, 0.7373, 0.4305], ["As", 0.1283, 0.3847, 0.3815], ["As", 0.3673, 0.1248, 0.3797], ["As", 0.1281, 0.8786, 0.387], ["As", 0.3784, 0.6219, 0.3869], ["As", 0.6335, 0.3795, 0.3767], ["As", 0.8734, 0.1256, 0.3766], ["As", 0.6283, 0.8755, 0.3829], ["As", 0.8788, 0.6321, 0.3854], ["Ga", 0.003, 0.2565, 0.3378], ["Ga", 0.2473, 0.9948, 0.3383], ["Ga", 0.0009, 0.7564, 0.3408], ["Ga", 0.2567, 0.504, 0.3391], ["Ga", 0.4984, 0.2515, 0.3375], ["Ga", 0.7485, 0.9952, 0.3369], ["Ga", 0.4986, 0.7503, 0.3404], ["Ga", 0.7597, 0.5089, 0.3378], ["As", 0.125, 0.125, 0.2955], ["As", 0.375, 0.375, 0.2955], ["As", 0.125, 0.625, 0.2955], ["As", 0.375, 0.875, 0.2955], ["As", 0.625, 0.125, 0.2955], ["As", 0.875, 0.375, 0.2955], ["As", 0.625, 0.625, 0.2955], ["As", 0.875, 0.875, 0.2955], ["Ga", 0.0, 0.0, 0.2533], ["Ga", 0.25, 0.25, 0.2533], ["Ga", 0.0, 0.5, 0.2533], ["Ga", 0.25, 0.75, 0.2533], ["Ga", 0.5, 0.0, 0.2533], ["Ga", 0.75, 0.25, 0.2533], ["Ga", 0.5, 0.5, 0.2533], ["Ga", 0.75, 0.75, 0.2533], ["As", 0.125, 0.375, 0.2111], ["As", 0.375, 0.125, 0.2111], ["As", 0.125, 0.875, 0.2111], ["As", 0.375, 0.625, 0.2111], ["As", 0.625, 0.375, 0.2111], ["As", 0.875, 0.125, 0.2111], ["As", 0.625, 0.875, 0.2111], ["As", 0.875, 0.625, 0.2111], ["Ga", 0.0, 0.25, 0.1689], ["Ga", 0.25, 0.0, 0.1689], ["Ga", 0.0, 0.75, 0.1689], ["Ga", 0.25, 0.5, 0.1689], ["Ga", 0.5, 0.25, 0.1689], ["Ga", 0.75, 0.0, 0.1689], ["Ga", 0.5, 0.75, 0.1689], ["Ga", 0.75, 0.5, 0.1689], ["As", 0.125, 0.125, 0.1267], ["As", 0.375, 0.375, 0.1267], ["As", 0.125, 0.625, 0.1267], ["As", 0.375, 0.875, 0.1267], ["As", 0.625, 0.125, 0.1267], ["As", 0.875, 0.375, 0.1267], ["As", 0.625, 0.625, 0.1267], ["As", 0.875, 0.875, 0.1267], ["Ga", 0.9989, 0.9996, 0.0842], ["Ga", 0.2487, 0.2531, 0.0844], ["Ga", 0.002, 0.4989, 0.0822], ["Ga", 0.2537, 0.7501, 0.0851], ["Ga", 0.4982, 0.9988, 0.0861], ["Ga", 0.7464, 0.2552, 0.0849], ["Ga", 0.4967, 0.5018, 0.0836], ["Ga", 0.7542, 0.7496, 0.0851], ["As", 0.1319, 0.3755, 0.0366], ["As", 0.37, 0.1197, 0.0449], ["As", 0.1315, 0.8734, 0.0427], ["As", 0.3796, 0.6356, 0.0393], ["As", 0.6156, 0.3721, 0.0407], ["As", 0.8804, 0.1381, 0.0435], ["As", 0.6297, 0.8806, 0.0442], ["As", 0.8803, 0.6326, 0.0407], ["Ga", 0.0214, 0.2285, 0.9958], ["Ga", 0.2334, 0.0154, 0.0007], ["Ga", 0.0349, 0.7412, 0.9976], ["Ga", 0.2419, 0.5266, 0.9971], ["Ga", 0.5026, 0.2216, 0.0017], ["Ga", 0.737, 0.0293, 0.0063], ["Ga", 0.5365, 0.7394, 0.9997], ["Ga", 0.7364, 0.5118, 0.0042], ["O", 0.2738, 0.9382, 0.7733], ["O", 0.6372, 0.95, 0.6283], ["Ga", 0.2117, 0.2549, 0.8503], ["O", 0.5749, 0.2229, 0.6164], ["La", 0.3853, 0.6265, 0.8146], ["Ga", 0.661, 0.1027, 0.6432], ["O", 0.0898, 0.1744, 0.4467], ["O", 0.1079, 0.6075, 0.9775], ["O", 0.2946, 0.7666, 0.4782], ["O", 0.7428, 0.8069, 0.4795], ["Ga", 0.4884, 0.2591, 0.4744], ["La", 0.8556, 0.223, 0.8095], ["La", 0.9218, 0.1823, 0.5816], ["O", 0.6161, 0.8928, 0.5409], ["O", 0.5523, 0.3232, 0.7325], ["La", 0.7463, 0.2708, 0.9333], ["O", 0.0214, 0.2575, 0.5244], ["La", 0.3514, 0.7195, 0.9196], ["La", 0.4697, 0.8916, 0.5867], ["La", 0.1552, 0.447, 0.6236], ["O", 0.844, 0.4038, 0.8425], ["La", 0.9214, 0.0159, 0.7054], ["O", 0.3164, 0.522, 0.9488], ["Ga", 0.1755, 0.9475, 0.5736], ["Ga", 0.8919, 0.5591, 0.5967], ["La", 0.4199, 0.2965, 0.7838], ["O", 0.6465, 0.6311, 0.9819], ["La", 0.887, 0.3406, 0.686], ["O", 0.4383, 0.0805, 0.8893], ["O", 0.5424, 0.41, 0.4701], ["O", 0.8201, 0.1491, 0.6509], ["O", 0.7983, 0.6842, 0.6144], ["La", 0.5864, 0.9907, 0.9207], ["La", 0.394, 0.999, 0.713], ["O", 0.7549, 0.2399, 0.5486], ["O", 0.5066, 0.9715, 0.4711], ["O", 0.8328, 0.8638, 0.8865], ["O", 0.6188, 0.3804, 0.8974], ["Ga", 0.2175, 0.1196, 0.6235], ["O", 0.8656, 0.6206, 0.904], ["O", 0.0487, 0.6163, 0.6013], ["O", 0.5261, 0.8103, 0.9488], ["O", 0.3234, 0.1281, 0.6622], ["La", 0.9782, 0.027, 0.9234], ["O", 0.8401, 0.5653, 0.544], ["O", 0.1215, 0.6184, 0.4542], ["La", 0.4071, 0.6635, 0.6856], ["La", 0.4062, 0.9593, 0.8299], ["Ga", 0.9691, 0.2694, 0.4727], ["O", 0.4855, 0.7845, 0.7982], ["O", 0.7862, 0.9697, 0.9583], ["O", 0.7783, 0.2371, 0.7456], ["O", 0.0854, 0.3084, 0.6795], ["La", 0.2203, 0.2085, 0.5301], ["Ga", 0.9817, 0.9525, 0.5136], ["O", 0.3049, 0.2447, 0.732], ["La", 0.7891, 0.7585, 0.9456], ["O", 0.5941, 0.5865, 0.6874], ["La", 0.9376, 0.6856, 0.7406], ["O", 0.63, 0.1346, 0.9796], ["O", 0.4362, 0.7177, 0.5449], ["O", 0.8478, 0.0159, 0.807], ["Ga", 0.1885, 0.8224, 0.7471], ["O", 0.3007, 0.3915, 0.8386], ["O", 0.1768, 0.6712, 0.77], ["O", 0.742, 0.7173, 0.7425], ["O", 0.924, 0.8218, 0.6822], ["O", 0.0379, 0.8863, 0.7546], ["La", 0.4524, 0.5554, 0.5833], ["O", 0.9211, 0.0013, 0.4668], ["O", 0.7378, 0.9998, 0.7243], ["O", 0.1296, 0.4171, 0.757], ["O", 0.5197, 0.1954, 0.5243], ["O", 0.6334, 0.6177, 0.4494], ["O", 0.3687, 0.5299, 0.7444], ["O", 0.8139, 0.4454, 0.9621], ["O", 0.2259, 0.8022, 0.5858], ["O", 0.5941, 0.1656, 0.4409], ["Ga", 0.2083, 0.5427, 0.7343], ["O", 0.0344, 0.164, 0.7489], ["O", 0.105, 0.0964, 0.9802], ["La", 0.4419, 0.3008, 0.6733], ["O", 0.9345, 0.6525, 0.8111], ["O", 0.5197, 0.8413, 0.7112], ["O", 0.3251, 0.2559, 0.4683], ["O", 0.0946, 0.5623, 0.8764], ["O", 0.8056, 0.2415, 0.4675], ["O", 0.6172, 0.943, 0.8522], ["O", 0.4947, 0.7296, 0.6273], ["Ga", 0.1449, 0.2724, 0.729], ["La", 0.9986, 0.4813, 0.9301], ["La", 0.4074, 0.4005, 0.9037], ["O", 0.0626, 0.9601, 0.8669], ["La", 0.0365, 0.4742, 0.8183], ["O", 0.5973, 0.432, 0.5577], ["O", 0.4621, 0.5944, 0.8822], ["O", 0.1506, 0.5968, 0.6859], ["La", 0.6885, 0.773, 0.6659], ["O", 0.5636, 0.1256, 0.6878], ["O", 0.3039, 0.053, 0.5791], ["Ga", 0.6018, 0.2722, 0.5655], ["O", 0.9158, 0.4125, 0.6205], ["O", 0.3104, 0.7914, 0.8611], ["O", 0.0549, 0.2533, 0.8337], ["O", 0.2496, 0.8324, 0.6959], ["La", 0.799, 0.7791, 0.5483], ["O", 0.2307, 0.2402, 0.9046], ["O", 0.2838, 0.1415, 0.8196], ["La", 0.6575, 0.5078, 0.7433], ["La", 0.6953, 0.0502, 0.5023], ["La", 0.1769, 0.6706, 0.5295], ["La", 0.7447, 0.4347, 0.5054], ["La", 0.649, 0.8735, 0.7708], ["O", 0.0053, 0.8027, 0.5318], ["O", 0.3119, 0.9904, 0.9535], ["O", 0.863, 0.4931, 0.7297], ["La", 0.0948, 0.7726, 0.6447], ["O", 0.4235, 0.2461, 0.955], ["O", 0.565, 0.4939, 0.8077], ["O", 0.0992, 1.0, 0.6221], ["O", 0.1519, 0.2447, 0.5962], ["O", 0.9899, 0.8146, 0.9511], ["La", 0.0038, 0.7528, 0.8652], ["O", 0.3616, 0.4754, 0.6445], ["O", 0.2586, 0.5049, 0.5632], ["La", 0.1003, 0.0366, 0.8024], ["O", 0.1168, 0.028, 0.5309], ["O", 0.529, 0.085, 0.7708], ["O", 0.859, 0.0023, 0.5479], ["O", 0.9446, 0.4287, 0.4644], ["Ga", 0.3309, 0.1315, 0.9268], ["La", 0.6905, 0.5284, 0.8602], ["Ga", 0.7759, 0.9815, 0.8539], ["O", 0.9553, 0.2553, 0.9457], ["La", 0.5052, 0.7766, 0.4853], ["Ga", 0.6449, 0.1482, 0.735], ["O", 0.7906, 0.1207, 0.885]]}, "structure_after_r2scan": {"lattice_angstrom": [[11.336, 0.0, 0.0], [0.0, 11.336, 0.0], [0.0, 0.0, 33.565]], "sites_fractional": [["Ga", 0.0086, 0.0255, 0.4205], ["Ga", 0.23, 0.2339, 0.4203], ["Ga", 0.0145, 0.511, 0.4251], ["Ga", 0.2247, 0.7157, 0.4306], ["Ga", 0.5097, 0.0207, 0.4182], ["Ga", 0.7326, 0.2283, 0.4164], ["Ga", 0.5353, 0.5018, 0.423], ["Ga", 0.7352, 0.7352, 0.4297], ["As", 0.1272, 0.3807, 0.3799], ["As", 0.3654, 0.1221, 0.3777], ["As", 0.1292, 0.8734, 0.386], ["As", 0.3762, 0.6181, 0.3857], ["As", 0.6342, 0.3763, 0.3758], ["As", 0.8723, 0.1214, 0.375], ["As", 0.6283, 0.8742, 0.3815], ["As", 0.8754, 0.6294, 0.3847], ["Ga", 0.0016, 0.2542, 0.3375], ["Ga", 0.2449, 0.9918, 0.3377], ["Ga", 1.0, 0.754, 0.3409], ["Ga", 0.2551, 0.5023, 0.3386], ["Ga", 0.4977, 0.2501, 0.3375], ["Ga", 0.7467, 0.9935, 0.3362], ["Ga", 0.4974, 0.7485, 0.3404], ["Ga", 0.7584, 0.5077, 0.3376], ["As", 0.125, 0.125, 0.2955], ["As", 0.375, 0.375, 0.2955], ["As", 0.125, 0.625, 0.2955], ["As", 0.375, 0.875, 0.2955], ["As", 0.625, 0.125, 0.2955], ["As", 0.875, 0.375, 0.2955], ["As", 0.625, 0.625, 0.2955], ["As", 0.875, 0.875, 0.2955], ["Ga", 0.0, 0.0, 0.2533], ["Ga", 0.25, 0.25, 0.2533], ["Ga", 0.0, 0.5, 0.2533], ["Ga", 0.25, 0.75, 0.2533], ["Ga", 0.5, 0.0, 0.2533], ["Ga", 0.75, 0.25, 0.2533], ["Ga", 0.5, 0.5, 0.2533], ["Ga", 0.75, 0.75, 0.2533], ["As", 0.125, 0.375, 0.2111], ["As", 0.375, 0.125, 0.2111], ["As", 0.125, 0.875, 0.2111], ["As", 0.375, 0.625, 0.2111], ["As", 0.625, 0.375, 0.2111], ["As", 0.875, 0.125, 0.2111], ["As", 0.625, 0.875, 0.2111], ["As", 0.875, 0.625, 0.2111], ["Ga", 0.0, 0.25, 0.1689], ["Ga", 0.25, 0.0, 0.1689], ["Ga", 0.0, 0.75, 0.1689], ["Ga", 0.25, 0.5, 0.1689], ["Ga", 0.5, 0.25, 0.1689], ["Ga", 0.75, 0.0, 0.1689], ["Ga", 0.5, 0.75, 0.1689], ["Ga", 0.75, 0.5, 0.1689], ["As", 0.125, 0.125, 0.1267], ["As", 0.375, 0.375, 0.1267], ["As", 0.125, 0.625, 0.1267], ["As", 0.375, 0.875, 0.1267], ["As", 0.625, 0.125, 0.1267], ["As", 0.875, 0.375, 0.1267], ["As", 0.625, 0.625, 0.1267], ["As", 0.875, 0.875, 0.1267], ["Ga", 0.9975, 0.0002, 0.0845], ["Ga", 0.2473, 0.2539, 0.0845], ["Ga", 0.001, 0.4984, 0.082], ["Ga", 0.253, 0.7498, 0.0848], ["Ga", 0.5002, 0.9975, 0.086], ["Ga", 0.7475, 0.2542, 0.0834], ["Ga", 0.4968, 0.5012, 0.084], ["Ga", 0.7538, 0.7491, 0.0836], ["As", 0.1279, 0.3736, 0.0366], ["As", 0.367, 0.1173, 0.0466], ["As", 0.1236, 0.8702, 0.0434], ["As", 0.3766, 0.63, 0.0402], ["As", 0.6126, 0.3733, 0.0404], ["As", 0.8821, 0.1337, 0.0415], ["As", 0.6267, 0.8782, 0.0424], ["As", 0.8774, 0.6259, 0.0392], ["Ga", 0.0251, 0.2248, 0.9935], ["Ga", 0.23, 0.0098, 0.0035], ["Ga", 0.0248, 0.7405, 0.9969], ["Ga", 0.2376, 0.5229, 0.9971], ["Ga", 0.4929, 0.226, 0.0027], ["Ga", 0.735, 0.0282, 0.004], ["Ga", 0.5289, 0.7303, 0.9999], ["Ga", 0.731, 0.5089, 0.0006], ["O", 0.2785, 0.9152, 0.7723], ["O", 0.6408, 0.9186, 0.6275], ["Ga", 0.2076, 0.2363, 0.8486], ["O", 0.5716, 0.19, 0.6133], ["La", 0.3963, 0.6256, 0.814], ["Ga", 0.6617, 0.0732, 0.6413], ["O", 0.0881, 0.165, 0.4421], ["O", 0.1127, 0.6159, 0.9761], ["O", 0.2894, 0.7507, 0.4784], ["O", 0.7381, 0.8033, 0.4787], ["Ga", 0.4852, 0.2528, 0.4727], ["La", 0.8545, 0.2007, 0.8066], ["La", 0.9215, 0.1649, 0.579], ["O", 0.6086, 0.8857, 0.5393], ["O", 0.5392, 0.2987, 0.7304], ["La", 0.7466, 0.2485, 0.9325], ["O", 0.0252, 0.2401, 0.5215], ["La", 0.3366, 0.6973, 0.9179], ["La", 0.4679, 0.8682, 0.5881], ["La", 0.1526, 0.4235, 0.6216], ["O", 0.8406, 0.3877, 0.8371], ["La", 0.9301, 0.9908, 0.6975], ["O", 0.3098, 0.501, 0.9493], ["Ga", 0.1703, 0.923, 0.5696], ["Ga", 0.886, 0.5345, 0.5927], ["La", 0.3956, 0.2993, 0.7787], ["O", 0.6463, 0.6338, 0.9805], ["La", 0.8751, 0.3184, 0.6801], ["O", 0.3951, 0.0709, 0.8901], ["O", 0.5416, 0.4032, 0.4675], ["O", 0.8199, 0.1243, 0.6447], ["O", 0.7874, 0.6549, 0.6104], ["La", 0.5251, 0.9954, 0.9346], ["La", 0.4008, 0.9714, 0.7125], ["O", 0.7501, 0.2177, 0.5451], ["O", 0.4981, 0.9634, 0.4678], ["O", 0.8422, 0.8662, 0.8827], ["O", 0.6079, 0.3486, 0.8957], ["Ga", 0.2187, 0.0915, 0.6209], ["O", 0.8513, 0.6209, 0.9017], ["O", 0.0415, 0.5919, 0.599], ["O", 0.4989, 0.7957, 0.9504], ["O", 0.3273, 0.0909, 0.6589], ["La", 0.979, 0.0214, 0.9171], ["O", 0.8398, 0.5509, 0.5393], ["O", 0.1156, 0.6102, 0.4509], ["La", 0.4042, 0.6343, 0.686], ["La", 0.4134, 0.9537, 0.831], ["Ga", 0.9706, 0.2573, 0.4708], ["O", 0.5086, 0.783, 0.8037], ["O", 0.7689, 0.9845, 0.9525], ["O", 0.7628, 0.2437, 0.7449], ["O", 0.0726, 0.2874, 0.6755], ["La", 0.2248, 0.1826, 0.5279], ["Ga", 0.977, 0.9326, 0.5099], ["O", 0.2901, 0.2309, 0.7262], ["La", 0.7716, 0.7703, 0.9391], ["O", 0.5898, 0.554, 0.6874], ["La", 0.9405, 0.6607, 0.7374], ["O", 0.6232, 0.1397, 0.9835], ["O", 0.4467, 0.6994, 0.5447], ["O", 0.7917, 0.0013, 0.8076], ["Ga", 0.189, 0.8043, 0.7451], ["O", 0.2855, 0.3796, 0.8376], ["O", 0.1796, 0.654, 0.7674], ["O", 0.7465, 0.6998, 0.738], ["O", 0.9289, 0.7944, 0.6773], ["O", 0.0387, 0.8694, 0.7513], ["La", 0.4472, 0.533, 0.582], ["O", 0.9202, 0.9836, 0.4627], ["O", 0.7516, 0.997, 0.7219], ["O", 0.1158, 0.3996, 0.7551], ["O", 0.5099, 0.1856, 0.5219], ["O", 0.6236, 0.6204, 0.4457], ["O", 0.3617, 0.5007, 0.7455], ["O", 0.7965, 0.4366, 0.9574], ["O", 0.2198, 0.777, 0.5819], ["O", 0.5908, 0.1604, 0.438], ["Ga", 0.2033, 0.5217, 0.734], ["O", 0.0253, 0.1415, 0.7446], ["O", 0.1233, 0.1046, 0.9755], ["La", 0.4373, 0.2707, 0.6701], ["O", 0.9411, 0.6309, 0.8076], ["O", 0.5198, 0.8121, 0.7094], ["O", 0.3221, 0.2483, 0.466], ["O", 0.0858, 0.5565, 0.8787], ["O", 0.8074, 0.2278, 0.4653], ["O", 0.6004, 0.9514, 0.8728], ["O", 0.4847, 0.7009, 0.6273], ["Ga", 0.1299, 0.2562, 0.7256], ["La", 0.9878, 0.4862, 0.933], ["La", 0.3983, 0.3805, 0.9025], ["O", 0.0665, 0.9515, 0.862], ["La", 0.0406, 0.4528, 0.8208], ["O", 0.597, 0.4105, 0.5573], ["O", 0.4536, 0.5716, 0.8813], ["O", 0.157, 0.5723, 0.6837], ["La", 0.6867, 0.7372, 0.6656], ["O", 0.5679, 0.1033, 0.6859], ["O", 0.302, 0.0247, 0.5756], ["Ga", 0.5988, 0.2501, 0.564], ["O", 0.9076, 0.3824, 0.6126], ["O", 0.3132, 0.7764, 0.8589], ["O", 0.0545, 0.2319, 0.8288], ["O", 0.2504, 0.8107, 0.6938], ["La", 0.7927, 0.7663, 0.5487], ["O", 0.2079, 0.2342, 0.9032], ["O", 0.2845, 0.1327, 0.815], ["La", 0.6635, 0.4747, 0.7426], ["La", 0.692, 0.0345, 0.5002], ["La", 0.1622, 0.6449, 0.5281], ["La", 0.743, 0.4133, 0.5054], ["La", 0.6636, 0.8629, 0.768], ["O", 0.9967, 0.7832, 0.5295], ["O", 0.3095, 0.9788, 0.957], ["O", 0.86, 0.4801, 0.7178], ["La", 0.1, 0.7467, 0.6425], ["O", 0.4096, 0.2262, 0.9554], ["O", 0.5672, 0.489, 0.8058], ["O", 0.0951, 0.9774, 0.6183], ["O", 0.1583, 0.2211, 0.5942], ["O", 0.973, 0.8168, 0.952], ["La", 0.9957, 0.7414, 0.8605], ["O", 0.3578, 0.4456, 0.6415], ["O", 0.253, 0.4864, 0.5608], ["La", 0.1097, 0.023, 0.7976], ["O", 0.1152, 0.0037, 0.5264], ["O", 0.5324, 0.0543, 0.7681], ["O", 0.8562, 0.9842, 0.5443], ["O", 0.9438, 0.4157, 0.4616], ["Ga", 0.2938, 0.1245, 0.93], ["La", 0.6868, 0.5023, 0.8613], ["Ga", 0.753, 0.9844, 0.8601], ["O", 0.9559, 0.258, 0.9453], ["La", 0.499, 0.7688, 0.4853], ["Ga", 0.6418, 0.1359, 0.7344], ["O", 0.8199, 0.1249, 0.8802]]}, "definitions": "The barrier for holes is the channel's valence edge less the insulator's, and that for electrons is the insulator's conduction edge less the channel's. By our own rule, the glass's valence edge passes over one filled level for every 20 anions, which in oxides usually puts it 0.2 to 0.7 eV under the highest, and with nitrogen can put it further. Its conduction edge passes over up to as many empty levels that are spread over fewer than ten atoms.", "run_times": ["r²SCAN and HSE06 on the channel's crystal in our DFT code (8 atoms): 46 s on 16 vCPUs (Intel Xeon).", "melt, quench and vibrations of the glass with PET-MAD, 6 runs (100 atoms): 1,603 to 2,159 s each on 4 vCPUs (AMD EPYC).", "r²SCAN relaxation of the glass in our DFT code, 6 runs (100 atoms): 119 to 457 s each on 16 vCPUs (AMD EPYC, Intel Xeon).", "levels of the glass in our DFT code, once with HSE06 and twice with dielectric-dependent PBE0, 6 runs (100 atoms): 349 to 1,596 s each on 16 vCPUs (AMD EPYC, Intel Xeon).", "melt and quench of the insulator on the channel with PET-MAD, 10 runs (225 atoms): 536 to 1,262 s each on 16 vCPUs (AMD EPYC, Intel Xeon).", "r²SCAN relaxation of the stack in our DFT code, 10 runs (225 atoms): 290 to 1,063 s each on 16 vCPUs (AMD EPYC, Intel Xeon)."]}